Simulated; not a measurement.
{"formula": "Li2AgScI6", "space_group": "R3", "property": "refractive index and optical absorption", "method": {"name": "r²SCAN+rVV10 by independent particles, moved to HSE06's gap, without excitons, local fields, phonons or spin–orbit coupling", "program": "dft", "known_error": "In our tests on 54 crystals with direct gaps over 1.2 eV, it missed the refractive index measured below the gap by 3% on average, while Abbe numbers were about a quarter too high, and absorption near the edge was often only half the measured."}, "notes": ["If p, d or f levels of I form a band edge, spin–orbit coupling mixes them, which can brighten a weak or forbidden transition, though not one that parity forbids.", "The onsets share the error of HSE06's gap. In our tests on 80 compounds of Cu or Ag, HSE06 missed the measured gap by 0.35 eV on average, and was usually too narrow.", "Coordinates of k are in the reciprocal axes of the conventional cell.", "The remaining notes are on the crystal's structure and ground state.", "r²SCAN+rVV10 puts Cu's and Ag's filled d levels too high, so such a compound's gap is typically 1 to 2 eV too narrow, and can close.", "With spin–orbit coupling a gap in r²SCAN+rVV10 is usually too narrow, so it needn't be nearer the real one than the gap without."], "caution": "Some of these results are doubtful; see the notes after them.", "values": {"refractive_index_at_long_wavelengths": 2.16, "electronic_permittivity": 4.67, "refractive_index_at_589_nm": 2.27, "refractive_index_at_589_nm_by_polarisation": {"across c": 2.28, "along c": 2.26}, "birefringence_at_long_wavelengths": 0.018, "birefringence_at_589_nm": 0.022, "abbe_number": 12, "onset_of_direct_absorption_at_1_per_μm_eV": 3.11, "onset_above_band_gap_eV": 0.03, "onset_of_direct_absorption_at_10_per_μm_eV": 3.24, "direct_absorption_at_589_nm_per_μm": 0, "efficiency_of_an_ideal_solar_cell_0.5_μm_thick_by_direct_absorption_percent": 3.3}, "structure": {"cell": {"a": 7.291, "c": 20.594}, "sites": [["Li", "3a", 0, 0, 0], ["Li", "3a", 0, 0, 0.4932], ["Ag", "3a", 0, 0, 0.1657], ["Sc", "3a", 0, 0, 0.8231], ["I", "9b", 0.0113, 0.3366, 0.41], ["I", "9b", 0.0206, 0.6765, 0.5748]], "relaxed_in": "r²SCAN+rVV10", "starting_structure": "a calculated one from the Alexandria database"}, "ground_state": {"method": "r²SCAN+rVV10", "program": "dft", "energy_above_hull_meV_per_atom": 16, "magnetic_order": "none"}, "notes_on_the_results": {"notes": ["Every transition is moved up by 0.88 eV, which makes the least direct gap 3.11 eV, as in HSE06. The band gap in HSE06 is 3.08 eV, and without phonons nothing is absorbed between the two.", "The transition across r²SCAN+rVV10's least direct gap, at the zone-boundary point k = (0, 0.5, 1), is weak: its Kane energy 2|p|²/m is 0.09 eV, as a mean over polarisations (0.13 across c and 0.00 along c). The first transition at that point whose mean Kane energy is 1 eV or more lies 2.08 eV higher.", "The polarisations' onsets lie close together: their spread, from where one reaches 1 per μm to where all do, is 0.02 eV.", "Up to 10 eV, the mean ε₂, smoothed by 0.1 eV, has 5 peaks, of which the lowest in energy and the most prominent are 2.1 at 3.3 eV, 3.5 at 4.5 eV, 3.5 at 5.1 eV and 6.7 at 8.6 eV.", "Sunlight (AM1.5G) offers 1.4 mA/cm² above the band gap of 3.08 eV, of which a film 500 nm thick on a mirror, with no reflection at its front, absorbs 1.3. With only the radiative loss of a perfect absorber with that gap, a film's efficiency would be 3.3%.", "Spin–orbit coupling, which is left out, narrows the least direct gap by 0.08 eV, and may move the onsets by as much.", "The remaining notes are on the crystal's structure and ground state.", "The crystal's relaxation moved far from the starting structure."]}, "run_times": {"this_property": ["HSE06 single point with band energies (10 atoms, 50 k-points, bands at 7 k-points): 84 s on 16 vCPUs (Intel Xeon).", "r²SCAN+rVV10 single point with independent-particle optics (10 atoms, 4×4×4 k-mesh, 130 bands, k·p interpolation between the k-points): 1.8 min on 4 vCPUs (Intel Xeon).", "r²SCAN+rVV10 single point with independent-particle optics (10 atoms, 4×4×4 k-mesh, 1 k-point for the optics, 25 empty bands): 1.7 min on 4 vCPUs (Intel Xeon).", "Together these used 36 vCPU-minutes."]}}